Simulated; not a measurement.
{"formula": "AgScI4", "space_group": "P2/m", "property": "spin–orbit splittings at the band edges", "method": {"name": "r²SCAN with spin–orbit coupling", "program": "dft", "known_error": "In our tests on 11 semiconductors with no atom heavier than tellurium, r²SCAN's split-off energies were typically 5% under the measured ones (in Carrier and Wei, arXiv:cond-mat/0403409), while its gaps are usually too narrow, and its spin splittings have had only one test against measurement (Sakano et al., arXiv:1205.3005)."}, "notes": ["The bands, and so the gap, were made self-consistent with spin–orbit coupling, with no atom moved.", "The crystal has an inversion, which with time reversal keeps every level twofold, so no band's spins are split.", "Coordinates of k are in the reciprocal axes of the conventional cell.", "The remaining notes are on the crystal's structure and ground state.", "r²SCAN+rVV10 puts Cu's and Ag's filled d levels too high, so such a compound's gap is typically 1 to 2 eV too narrow, and can close."], "values": {"r²SCAN_gap_without_the_coupling_eV": 1.12, "r²SCAN_gap_with_the_coupling_eV": 1.07, "valence_top_at": "zone-boundary point k = (0, 0, 0.5)", "conduction_bottom_at": "Γ", "valence_spin_splitting_meV": 0, "valence_spin_splitting_coefficient_α_eV_Å": 0, "conduction_spin_splitting_meV": 0, "conduction_spin_splitting_coefficient_α_eV_Å": 0}, "structure": {"cell": {"a": 6.804, "b": 4.17, "c": 7.388, "beta": 90.92}, "sites": [["Ag", "1a", 0, 0, 0], ["Sc", "1f", 0, 0.5, 0.5], ["I", "2m", 0.253, 0, 0.6533], ["I", "2n", 0.242, 0.5, 0.1849]], "relaxed_in": "r²SCAN+rVV10", "starting_structure": "a calculated one from the Alexandria database"}, "ground_state": {"method": "r²SCAN+rVV10", "program": "dft", "energy_above_hull_meV_per_atom": 30, "magnetic_order": "none"}, "notes_on_the_results": {"notes": ["Without the coupling, neither edge is a threefold level that lies clear of the other bands, so no split-off energy is given."]}, "run_times": {"this_property": ["r²SCAN single point, 2 runs (6 atoms): 8 s (48 k-points) and 17 s (180 k-points) on 4 vCPUs (Intel Xeon).", "r²SCAN single point with band energies, 2 runs (6 atoms, 48 k-points): 10 s (bands at 23 k-points) and 18 s (bands at 109 k-points) on 4 vCPUs (Intel Xeon).", "r²SCAN+SOC single point with band energies (6 atoms, 48 k-points, with a search for the band edges over many further k-points): 12 s on 16 vCPUs (Intel Xeon).", "Together these used 6.7 vCPU-minutes."]}}